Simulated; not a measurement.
{"formula": "AgGaAl4", "space_group": "P2/c", "property": "plasma frequency and Fermi velocity", "method": {"name": "r²SCAN", "program": "The DFT code and BoltzTraP2 26.3.1", "known_error": "In our tests on 28 metals, its plasma frequencies missed the measured ones by 13% in the median and were mostly too high, most of all in the magnets Fe and FeSn, at 1.7 and 2.6 times the measured."}, "notes": ["BoltzTraP2 interpolated the bands from 15990 irreducible k-points. The sums over the Fermi surface are at 300 K, without spin–orbit coupling. The plasma frequency is Drude's, unscreened. All electrons are taken to have one mean free path λ, which isn't calculated. Correlations that make electrons heavier are left out."], "values": {"plasma_frequency_eV": 8.01, "rms_fermi_velocity_1e5_m_per_s": 11.0, "resistivity_times_mean_free_path_1e-16_ohm_m2": 9.06, "lowest_plasma_frequency_eV": 7.16, "highest_plasma_frequency_eV": 8.47, "resistivity_times_mean_free_path_along_best_axis_1e-16_ohm_m2": 8.28, "resistivity_times_mean_free_path_along_worst_axis_1e-16_ohm_m2": 10.9}, "structure": {"cell": {"a": 6.642, "b": 4.855, "c": 6.25, "beta": 97.31}, "sites": [["Ag", "2e", 0, 0.1078, 0.25], ["Ga", "2f", 0.5, 0.3858, 0.25], ["Al", "4g", 0.1681, 0.3904, 0.9148], ["Al", "4g", 0.3344, 0.1149, 0.5825]], "relaxed_in": "r²SCAN", "starting_structure": "a calculated one from the Alexandria database"}, "ground_state": {"method": "r²SCAN", "program": "dft", "energy_above_hull_meV_per_atom": 104, "magnetic_order": "none"}, "notes_on_the_results": {"notes": ["The plasma frequency is 8.47 eV at 4° from c, 8.34 along b and 7.16 at 4° from the normal to the bc plane, with a root mean square of 8.01. On their own k-mesh, these sums have 0.34 states per eV and atom at the Fermi level.", "The resistivity times λ is 8.28 × 10⁻¹⁶ Ω m² at 7° from c, 8.42 along b and 10.9 at 7° from the normal to the bc plane, with a harmonic mean of 9.06."]}, "run_times": {"this_property": ["r²SCAN single point with band energies, 24 runs (12 atoms, 224 k-points): from 7 s (bands at 320 k-points) to 51 s (bands at 1,599 k-points) on 16 vCPUs, summing to 11 min.", "BoltzTraP2, band interpolation and Boltzmann transport, 4 runs (12 atoms, 7 bands): from 9 s (111 irreducible k-points) to 27 s (2,110 irreducible k-points) on 4 vCPUs (AMD EPYC), summing to 64 s.", "BoltzTraP2, band interpolation and Boltzmann transport, 2 runs (12 atoms, 7 bands): 85 s (5,850 irreducible k-points) and 16 min (15,990 irreducible k-points) on 32 vCPUs.", "Together these used 12 vCPU-hours."]}}